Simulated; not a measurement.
{"formula": "(NH4)2C6O8N6", "space_group": "C2/m", "property": "orbital make-up of the electronic states", "method": {"name": "r²SCAN+rVV10, with Löwdin's projections of the states", "program": "our DFT code", "known_error": "In our tests on 61 crystals, our DFT code and VASP agreed within 0.05 eV on a centre and 1 point on a share nine times in ten, but another choice of orbitals often changes a share by 10 to 60% of itself, and typically moves a centre by 0.1 eV, or by 0.3 for an early metal's d and 0.7 for a metal's p."}, "notes": ["Our DFT code projects the states on free atoms' orbitals, made orthogonal by Löwdin's method, and our own script averages over energy, so counts and shares are approximate.", "A shell's centre is the mean energy of the middle 80% of its filled states, over all its element's atoms, and its marks are the means around their 10% and 90% points. Its count includes its share of the bonds, so a formally empty shell has one too.", "Energies are from the valence-band top, and states are counted down to −12 eV. A shell may have gaps between its marks, so its centre is a mean and needn't be a level. Weight in a distant band can pull a mark far out, and the centre too.", "The shares of the highest filled and the lowest empty state are means over any states that are degenerate with them. Those within 0.3 eV can differ, since a flatter band nearby can outweigh that state.", "The rest of the states lies in shells that aren't named, such as most elements' outer s, or in no orbital, as between the atoms."], "caution": "Some of these results are doubtful; see the notes after them.", "values": {"filled_shells": {"C 2p": {"electrons_per_atom": 2.4, "centre_eV": -5.67, "lower_mark_eV": -10.8, "upper_mark_eV": -1.1}, "H 1s": {"electrons_per_atom": 0.5, "centre_eV": -7.95, "lower_mark_eV": -9.1, "upper_mark_eV": -7.2}, "O 2p": {"electrons_per_atom": 4.4, "centre_eV": -4.06, "lower_mark_eV": -9.0, "upper_mark_eV": -1.6}, "N 2p": {"electrons_per_atom": 2.9, "centre_eV": -7.2, "lower_mark_eV": -9.3, "upper_mark_eV": -2.5}}, "shares_within_0.3_eV_of_the_valence_band_top_percent": {"C 2p": 60, "O 2p": 33, "N 2p": 5, "the rest": 1}, "shares_within_0.3_eV_of_the_conduction_band_bottom_percent": {"O 2p": 50, "N 2p": 42, "C 2p": 5, "the rest": 3}, "shares_of_the_highest_filled_state_percent": {"C 2p": 63, "O 2p": 31, "N 2p": 5, "the rest": 1}, "shares_of_the_lowest_empty_state_percent": {"O 2p": 49, "N 2p": 44, "C 2p": 4, "the rest": 3}}, "structure": {"cell": {"a": 12.098, "b": 9.772, "c": 5.105, "beta": 114.48}, "sites": [["C", "4g", 0, 0.0731, 0], ["C", "8j", 0.0795, 0.1098, 0.8693], ["H", "4i", 0.2449, 0, 0.6521], ["H", "4i", 0.3958, 0, 0.7839], ["H", "8j", 0.1814, 0.413, 0.5162], ["O", "8j", 0.0586, 0.3424, 0.8246], ["O", "8j", 0.1845, 0.2421, 0.683], ["N", "4i", 0.1261, 0, 0.7958], ["N", "4i", 0.3189, 0, 0.598], ["N", "8j", 0.109, 0.2389, 0.7909]], "relaxed_in": "r²SCAN+rVV10", "starting_structure": "a measured one from the Crystallography Open Database"}, "ground_state": {"method": "r²SCAN+rVV10", "program": "our DFT code", "energy_above_hull_meV_per_atom": 527, "magnetic_order": "none"}, "notes_on_the_results": {"notes": ["What a shell has below the lowest energy that is counted, as in the 2s bands of N, O and F, is left out, so its count can be short. That limit may run through a band here, so the marks and centres of C 2p may depend on it.", "The remaining notes are on the crystal's structure and ground state.", "Its volume ends 5% smaller than in the measured structure from which it began. The calculation leaves out thermal and zero-point expansion.", "In our tests on crystals of molecules, so narrow a gap in r²SCAN+rVV10 was typically 25 to 40% narrower than HSE06's, which may itself be too narrow."]}, "run_times": {"this_property": ["Our DFT code, r²SCAN+rVV10 single point with density of states (30 atoms, 96 k-points, 768-point k-mesh for the density of states): 34 s on 16 vCPUs (AMD EPYC)."]}}